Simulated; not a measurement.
{"formula": "Tl3Mg2CoF9", "space_group": "P-3m1", "property": "magnetic ground state among collinear orders", "method": {"name": "r²SCAN+U (U = 2.3 eV on Co)", "program": "dft", "known_error": "On oxides and halides with a U in our tests, it told rightly whether a magnet has a net moment or is an antiferromagnet in 158 of 184, missed measured ordered moments by 0.3 μB on average, and gave an order to 10 of 11 that really have none. Its competing phases and elements may have used any of our builds. Put on one zero, their energies agreed within 0.13 meV per atom in nine of ten, but about one magnetic run in fifty ended in another state."}, "notes": ["The moments are spins alone, and a site's is that within a sphere whose radius is about 0.4 of its atom's shortest bond.", "The values with spin–orbit coupling rest on a further run, with no atom moved and the spins started along c. All the others leave it out.", "In our tests on five chlorides and bromides, the gap in r²SCAN with a U was up to 1.5 eV too narrow. We have tested no fluoride, whose gap may be several eV too narrow.", "The nearest spins form triangles, whose three spins can't all be opposed. So a non-collinear order, which this search leaves out, may be lower."], "caution": "Some of these results are doubtful; see the notes after them.", "structure": {"cell": {"a": 5.798, "c": 7.095}, "sites": [["Tl", "1a", 0, 0, 0], ["Tl", "2d", "1/3", "2/3", 0.3366], ["Mg", "2d", "1/3", "2/3", 0.8375], ["Co", "1b", 0, 0, 0.5], ["F", "3e", 0.5, 0, 0], ["F", "6i", 0.1693, 0.8307, 0.6694]], "relaxed_in": "r²SCAN+U (U = 2.3 eV on Co)", "starting_structure": "a calculated one from the Alexandria database"}, "values": {"magnetic_order": "antiferromagnetic", "kind_of_order_is_decided_in_this_method": false, "net_moment_μB_per_formula_unit": 0.0, "site_moments_μB": {"Co": [2.68, -2.68]}, "with_spin_orbit": {"sizes_of_spin_moments_μB": {"Co": 2.67}}, "without_it_on_the_same_k_points": {"sizes_of_spin_moments_μB": {"Co": 2.68}}, "list_of_orders": [{"order": "the ground state's order (spins opposed in 2/3 of the Co–Co pairs at 5.80 Å and all at 7.10 Å)", "energy_meV_per_magnetic_atom": -0.3}, {"order": "spins opposed in 2/3 of the Co–Co pairs at 5.80 Å and none at 7.10 Å", "energy_meV_per_magnetic_atom": -0.3}, {"order": "spins opposed in none of the Co–Co pairs at 5.80 Å and all at 7.10 Å", "energy_meV_per_magnetic_atom": 0.0}, {"order": "parallel spins", "energy_meV_per_magnetic_atom": 0}]}, "ground_state": {"method": "r²SCAN+U", "program": "dft", "energy_above_hull_meV_per_atom": 1}, "notes_on_the_results": {"notes": ["By their coarse meshes of k-points, the list's energies can be several meV off.", "The lowest orders that were compared lie within 1 meV per magnetic atom of each other, so in this method the crystal would order only below about 10 K, if at all, unless other pairs of spins couple more strongly.", "The magnetic order is undecided, since the lowest states are too close to rank with confidence. One of them has a net moment of 3.0 μB per formula unit, and the values are for another. Spins are opposed in 2/3 of the Co–Co pairs at 5.80 Å and in all at 7.10 Å. The spins form alternating (011) layers, 4.1 Å apart.", "This is the lowest state found from five collinear starts. The list's distances and energies, per Co, are from rougher runs with fewer k-points, on the structure relaxed from parallel spins. With the full k-points, and relaxed only where that promised a gain, this state lies 0.3 meV per Co below parallel spins. Relaxing this order promised next to no gain, so its structure is the one to which the parallel start relaxed. The gap depends on the order: in r²SCAN+U and on the same k-points, another state, with a net moment of 3.0 μB per formula unit, has a gap that is 0.06 eV narrower. The list leaves out the state without moments, which lies at +3026.", "The electrons with a U may settle in several states, and this is the lowest that a search found in this cell."]}}